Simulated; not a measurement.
{"formula": "Ga4AsP3", "space_group": "P-43m", "property": "self-trapping of a carrier as a small polaron", "of": {"carrier": "hole"}, "method": {"name": "r²SCAN supercell at one k-point, searched from several distortions in PBEsol, with the carrier's self-interaction avoided by taking its energy from an orbital of the distorted, neutral cell and its forces from a run with a twentieth of it", "program": "VASP 6.6.1, with our DFT code for the permittivities", "known_error": "In 34 cases in oxides and halides, of which only three were free holes, it agreed with measurement on whether a carrier traps itself."}, "notes": ["A starting distortion around a single atom was calculated for Ga, P and As.", "The remaining notes are on the crystal's structure and ground state.", "The gap in r²SCAN is typically 20 to 30% too narrow, by our tests."], "structure": {"cell": {"a": 5.505}, "sites": [["Ga", "4e", 0.2542, 0.2542, 0.2542], ["As", "1a", 0, 0, 0], ["P", "3c", 0, 0.5, 0.5]], "relaxed_in": "r²SCAN", "starting_structure": "an ordered model of a disordered alloy, made by putting other elements into a structure from the Materials Project or the Crystallography Open Database and relaxing it with the learned potential PET-OMat"}, "values": {"trapping_energy_eV": 0.0}, "ground_state": {"method": "r²SCAN", "program": "our DFT code", "energy_above_hull_meV_per_atom": 6, "magnetic_order": "none"}, "notes_on_the_results": {"notes": ["The supercell has 48 atoms, and its images lie 9.5 Å apart. In that cell, at one mean-value k-point, away from Γ, VASP relaxed four starting distortions with PBEsol, in which none bound the hole, and then the likeliest of them with r²SCAN. In r²SCAN, at that k-point, the undistorted cell's highest filled orbital is 44% on P, 33% on Ga and 23% on As, counting only what lies within spheres about the atoms.", "No self-trapped hole was found. From the likeliest starting structure it spread too far to count as localised in both functionals, even when the forces that it exerts on the atoms were artificially increased. So the trapping energy is given as 0. A large polaron, wider than the cell, isn't ruled out."]}, "run_times": {"this_property": ["Our DFT code, r²SCAN single point (8 atoms, 54 k-points): 8 s on 4 vCPUs (AMD EPYC).", "Our DFT code, r²SCAN DFPT Γ-point phonons, permittivity and Born charges with their ground state (8 atoms, 5×5×5 k-mesh, 7×7×7 k-mesh for the density and further k-points of its own for the field's response): 32 s on 16 vCPUs (AMD EPYC)."]}}